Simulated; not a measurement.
{"material": "amorphous Si₇₈Zr₂₂ oxynitride with 55% N", "nominal_atomic_percent": {"N": 33.59, "O": 27.48, "Si": 30.37, "Zr": 8.56}, "how_its_cells_were_made": "The learned potential PET-MAD-S 1.6 cooled 6 melts of about 101 atoms (starting temperature 3700 to 4400 K) at 81 to 97 K/ps, with its pressure corrected to DFT's, to 45% of their starting temperature, and then to 300 K in a few ps. VASP, in r²SCAN+rVV10 without spin, then relaxed each glass's atoms and volume at 0 K. Springs kept the hot anions from pairing. So fast a quench leaves more disorder than a real glass has, and the composition may really crystallise or unmix.", "cells": 6, "density": {"method": "The volume that VASP's r²SCAN+rVV10 gave after the learned potential's quench.", "known_error": "It was 4% from the measured density (root mean square) in 45 oxide glasses and dense films.", "g_per_cm3": 3.4}, "thermal_conductivity": {"method": "Calculated by the harmonic theory of Allen and Feldman, in r²SCAN+rVV10 without spin, by our plane-wave PAW DFT code. That relaxed each cell's atoms again at its volume, to 0.003 eV/Å, and found its force constants by perturbation theory, at 500 eV and Γ. They were interpolated to 4×4×4 wavevectors, with the long-ranged forces of the Born charges. A mode's diffusivity sums its couplings to the others by the heat flux, and we gave that sum's delta function a Gaussian's standard deviation of 1.5 to 1.6 meV, which is four spacings of the lower half of the modes. The modes have Bose–Einstein statistics, and the structure is frozen at every temperature. Anharmonicity, the long free paths of sound waves, any electrons' heat and a film's interfaces are left out.", "known_error": "It usually reads low, and it failed its check on films. For about 55 bulk oxide glasses at room temperature, it gave a median 0.8 of the measured value, and 0.65 to 1.1 for eight in ten. About a quarter of those were measured as diffusivities, which we multiplied by our own heat capacities. For 19 oxide and nitride films the median was 0.8 too, but that range was 0.5 to 1.6, and it predicted the changes between one laboratory's films no better than assuming none. In–Zn and In–Ga–Zn oxides read 0.45 to 0.75, and no oxide of Hf or Zr could be checked. Other temperatures are nearly unchecked, and the cold values can be much lower still, as Si₃N₄'s was at 100 K.", "numerical_tests": "In tests on three to fourteen oxide cells each, other k-points, a higher cutoff or HSE06 moved the value at 300 K by under 2%. Twice the atoms moved Al₂O₃'s by 2%, and SiO₂'s by −1 ± 8%. VASP's force constants, with our own sum, agreed within 3% in two cells.", "at_300_k_w_per_m_k": 0.918, "its_standard_error_over_the_cells": 0.04, "by_cell_at_300_k_w_per_m_k": {"1": 0.951, "2": 0.826, "3": 0.834, "4": 0.854, "5": 1.06, "6": 0.976}, "thermal_diffusivity_at_300_k_mm2_per_s": 0.455, "by_temperature_w_per_m_k": {"100 K": 0.389, "150 K": 0.58, "200 K": 0.724, "250 K": 0.834, "300 K": 0.918, "400 K": 1.03, "500 K": 1.1, "600 K": 1.15}}, "minimum_thermal_conductivity": {"method": "Cahill and Pohl's formula, for comparison, with the speeds of sound from Voigt's averages of VASP's r²SCAN+rVV10 elastic constants. For those a learned potential proposed how the ions follow a strain.", "known_error": "For about 75 oxides and nitrides, the value at 300 K was a median 1.0 times the measured one, and 0.7 to 1.6 for eight in ten. Such cells' Young's moduli average about a fifth under the measured ones, so the speeds are probably a tenth low.", "longitudinal_and_transverse_speeds_km_per_s": [7.5, 4.18], "at_300_k_w_per_m_k": 1.3, "at_high_temperature_w_per_m_k": 1.6}, "thermodynamics": {"method": "Our harmonic sums over the same r²SCAN+rVV10 modes of our DFT code, at constant volume.", "known_error": "They weren't checked against measurements. They leave out anharmonicity, expansion, the glass transition and the configurational entropy.", "heat_capacity_j_per_g_k": {"100 K": 0.183, "150 K": 0.309, "200 K": 0.42, "250 K": 0.514, "300 K": 0.592, "400 K": 0.707, "500 K": 0.782, "600 K": 0.832}, "vibrational_entropy_at_300_k_j_per_k_and_mole_of_atoms": 12.9, "zero_point_energy_mev_per_atom": 100.0}, "vibrations": {"method": "Our sums over the same harmonic r²SCAN+rVV10 modes and Allen–Feldman diffusivities of our DFT code, with the cells pooled. A participation ratio is 1 where all atoms share a mode's energy equally.", "known_error": "They weren't checked against measurements. In four cells of various glasses, VASP's wavenumbers agreed within about 5 cm⁻¹ (root mean square). So small a cell describes the lowest band poorly, and overstates a localised mode's participation ratio.", "columns": ["per cent of the modes", "their mean diffusivity in mm²/s", "per cent of the conductivity at 300 K", "their mean participation ratio at Γ", "per cent of the infrared intensity at Γ, by the Born charges of every cell"], "by_wavenumber_per_cm": {"0 to 100": [3.2, 1.066, 12.1, 0.19, 0.3], "100 to 200": [11.2, 0.617, 24.1, 0.31, 1.3], "200 to 300": [12.7, 0.492, 20.3, 0.43, 2.9], "300 to 400": [13.1, 0.444, 16.9, 0.46, 5.2], "400 to 500": [11.7, 0.378, 11.1, 0.43, 7.6], "500 to 600": [9.1, 0.303, 5.9, 0.36, 8.5], "600 to 700": [7.0, 0.254, 3.1, 0.3, 8.5], "700 to 800": [7.9, 0.221, 2.4, 0.25, 13.5], "800 to 900": [7.3, 0.209, 1.6, 0.21, 19.0], "900 to 1000": [7.0, 0.227, 1.3, 0.18, 15.9], "1000 to 1100": [6.2, 0.243, 0.9, 0.16, 12.3], "1100 to 1200": [2.9, 0.192, 0.3, 0.09, 3.6], "1200 to 1300": [0.5, 0.062, 0.0, 0.03, 1.0], "1300 to 1400": [0.1, 0.028, 0.0, 0.02, 0.3]}}, "dielectric_response": {"method": "Perturbation theory in r²SCAN+rVV10 by our DFT code, on a shifted 2×2×2 mesh, with the ions' part from the harmonic modes at Γ. One soft mode can dominate that part in a cell, so these are medians over every cell.", "known_error": "These weren't themselves checked against measurements. In 356 oxide cells both constants were a median 2% above those of a method in VASP, whose static constant erred by about 25% against measured oxides. That one was 1.6 to 1.8 times too high for five of nine films with much La or Zr, and only 0.4 to 0.6 of the four highest measured constants, those of Nb₂O₅, SrTa₂O₆, LaLuO₃ and a bismuth borate.", "electronic_dielectric_constant": 3.85, "static_dielectric_constant": 9.26, "mean_born_charges_e": {"N": -2.46, "O": -2.07, "Si": 3.33, "Zr": 4.54}}, "run_times": ["r²SCAN+rVV10 relaxation, perturbation theory with a field and Allen–Feldman sums in our DFT code, 6 runs (100 to 103 atoms): 393 to 604 s each on 16 vCPUs (AMD EPYC)."]}